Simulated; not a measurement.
{"series": "Responses to fields and strains: HfO2 with 2 Sc on cation sites and 1 anion vacancy, in a cell of 32 formula units, as a (001) film", "what_changes": "the strain", "about": "These values are gathered from the members' own records, and the series may have further members that aren't given here. A pair of members is compared in the methods that have both. The methods disagree on it if two put it in opposite orders, each by more than any stated margin, and it's otherwise too close to tell if one is within that margin. Signs are counted likewise. A percentage is null where the mean size is within the margin. Agreement between methods doesn't show that they're right.", "quantities": [{"quantity": "the polar phase's static permittivity normal to the film", "methods_and_checks": ["DFT, for one domain at 0 K, from structures that the learned potential PET-MAD proposed. Each functional has its own relaxations. Against measurements, the static permittivity of stress-free cells in r²SCAN+rVV10 had errors of −31 to +145% (8 values) in HfO2 and its alloys and −11 to +27% (6 values) in ZrO2 and its alloys."], "members": [{"member": "-3%", "r²SCAN+rVV10": 21.0, "r²SCAN": 21.4, "PBEsol": 21.9, "LDA": 21.0}, {"member": "-2%", "r²SCAN+rVV10": 21.0, "r²SCAN": 21.4, "PBEsol": 22.0, "LDA": 21.0}, {"member": "-1%", "r²SCAN+rVV10": 21.2, "r²SCAN": 21.8, "PBEsol": 22.2, "LDA": 21.1}, {"member": "0%", "r²SCAN+rVV10": 21.7, "r²SCAN": 22.3, "PBEsol": 22.7, "LDA": 21.4}, {"member": "1%", "r²SCAN+rVV10": 22.4, "r²SCAN": 23.2, "PBEsol": 23.4, "LDA": 21.9}, {"member": "2%", "r²SCAN+rVV10": 23.5, "r²SCAN": 24.7, "PBEsol": 24.6, "LDA": 22.8}, {"member": "3%", "r²SCAN+rVV10": 25.2, "r²SCAN": 27.7, "PBEsol": 26.6, "LDA": 24.1}], "agreement": {"margin": 0.2, "all methods": {"on_each_member's_sign": {"agree": 7, "disagree": 0}, "on_each_pair's_order": {"agree": 18, "disagree": 0, "too_close_to_tell": 3}}, "r²SCAN against r²SCAN+rVV10": {"on_each_member's_sign": {"agree": 7, "disagree": 0}, "on_each_pair's_order": {"agree": 18, "disagree": 0, "too_close_to_tell": 3}, "mean_difference": 0.929, "mean_absolute_difference_as_percent_of_the_mean_size": 4.2, "mean_absolute_difference_in_changes_between_members_as_percent_of_their_mean_size": 43.1}, "PBEsol against r²SCAN+rVV10": {"on_each_member's_sign": {"agree": 7, "disagree": 0}, "on_each_pair's_order": {"agree": 18, "disagree": 0, "too_close_to_tell": 3}, "mean_difference": 1.06, "mean_absolute_difference_as_percent_of_the_mean_size": 4.7, "mean_absolute_difference_in_changes_between_members_as_percent_of_their_mean_size": 9.0}, "LDA against r²SCAN+rVV10": {"on_each_member's_sign": {"agree": 7, "disagree": 0}, "on_each_pair's_order": {"agree": 18, "disagree": 0, "too_close_to_tell": 3}, "mean_difference": -0.386, "mean_absolute_difference_as_percent_of_the_mean_size": 1.7, "mean_absolute_difference_in_changes_between_members_as_percent_of_their_mean_size": 27.1}}}, {"quantity": "the polar phase's e33, in C/m²", "methods_and_checks": ["DFT, for one domain at 0 K, from structures that the learned potential PET-MAD proposed. Each functional has its own relaxations. Signs are for an axis along the polarisation, as counted from the fluorite structure. This quantity wasn't checked against measurements in HfO2 or ZrO2."], "members": [{"member": "-3%", "r²SCAN+rVV10": -0.38, "r²SCAN": -0.2, "PBEsol": -0.31, "LDA": -0.5}, {"member": "-2%", "r²SCAN+rVV10": -0.69, "r²SCAN": -0.53, "PBEsol": -0.63, "LDA": -0.8}, {"member": "-1%", "r²SCAN+rVV10": -0.97, "r²SCAN": -0.83, "PBEsol": -0.91, "LDA": -1.07}, {"member": "0%", "r²SCAN+rVV10": -1.25, "r²SCAN": -1.13, "PBEsol": -1.2, "LDA": -1.33}, {"member": "1%", "r²SCAN+rVV10": -1.54, "r²SCAN": -1.47, "PBEsol": -1.5, "LDA": -1.59}, {"member": "2%", "r²SCAN+rVV10": -1.88, "r²SCAN": -1.9, "PBEsol": -1.84, "LDA": -1.87}, {"member": "3%", "r²SCAN+rVV10": -2.34, "r²SCAN": -2.71, "PBEsol": -2.33, "LDA": -2.21}], "agreement": {"margin": 0.015, "all methods": {"on_each_member's_sign": {"agree": 7, "disagree": 0}, "on_each_pair's_order": {"agree": 21, "disagree": 0}}, "r²SCAN against r²SCAN+rVV10": {"on_each_member's_sign": {"agree": 7, "disagree": 0}, "on_each_pair's_order": {"agree": 21, "disagree": 0}, "mean_difference": 0.04, "mean_absolute_difference_as_percent_of_the_mean_size": 11.7, "mean_absolute_difference_in_changes_between_members_as_percent_of_their_mean_size": 23.6}, "PBEsol against r²SCAN+rVV10": {"on_each_member's_sign": {"agree": 7, "disagree": 0}, "on_each_pair's_order": {"agree": 21, "disagree": 0}, "mean_difference": 0.0471, "mean_absolute_difference_as_percent_of_the_mean_size": 3.6, "mean_absolute_difference_in_changes_between_members_as_percent_of_their_mean_size": 2.7}, "LDA against r²SCAN+rVV10": {"on_each_member's_sign": {"agree": 7, "disagree": 0}, "on_each_pair's_order": {"agree": 21, "disagree": 0}, "mean_difference": -0.0457, "mean_absolute_difference_as_percent_of_the_mean_size": 6.6, "mean_absolute_difference_in_changes_between_members_as_percent_of_their_mean_size": 11.8}}}, {"quantity": "the polar phase's d33 with its plane clamped, in pm/V", "methods_and_checks": ["DFT, for one domain at 0 K, from structures that the learned potential PET-MAD proposed. Each functional has its own relaxations. Signs are for an axis along the polarisation, as counted from the fluorite structure. This quantity wasn't checked against measurements in HfO2 or ZrO2."], "members": [{"member": "-3%", "r²SCAN+rVV10": -0.83, "r²SCAN": -0.45, "PBEsol": -0.71, "LDA": -1.09}, {"member": "-2%", "r²SCAN+rVV10": -1.57, "r²SCAN": -1.2, "PBEsol": -1.49, "LDA": -1.81}, {"member": "-1%", "r²SCAN+rVV10": -2.3, "r²SCAN": -1.96, "PBEsol": -2.27, "LDA": -2.54}, {"member": "0%", "r²SCAN+rVV10": -3.08, "r²SCAN": -2.8, "PBEsol": -3.09, "LDA": -3.3}, {"member": "1%", "r²SCAN+rVV10": -3.98, "r²SCAN": -3.8, "PBEsol": -4.05, "LDA": -4.14}, {"member": "2%", "r²SCAN+rVV10": -5.1, "r²SCAN": -5.2, "PBEsol": -5.26, "LDA": -5.15}, {"member": "3%", "note": "Its own record lists a doubt. The polar phase's softest strain has a modulus of 48 GPa in r²SCAN+rVV10, 27 GPa in r²SCAN, 43 GPa in PBEsol and 62 GPa in LDA, so the constants d that involve it are uncertain.", "r²SCAN+rVV10": -6.84, "r²SCAN": -8.3, "PBEsol": -7.14, "LDA": -6.44}], "agreement": {"margin": 0.05, "all methods": {"on_each_member's_sign": {"agree": 7, "disagree": 0}, "on_each_pair's_order": {"agree": 21, "disagree": 0}}, "r²SCAN against r²SCAN+rVV10": {"on_each_member's_sign": {"agree": 7, "disagree": 0}, "on_each_pair's_order": {"agree": 21, "disagree": 0}, "mean_difference": -0.00143, "mean_absolute_difference_as_percent_of_the_mean_size": 13.1, "mean_absolute_difference_in_changes_between_members_as_percent_of_their_mean_size": 24.7}, "PBEsol against r²SCAN+rVV10": {"on_each_member's_sign": {"agree": 7, "disagree": 0}, "on_each_pair's_order": {"agree": 21, "disagree": 0}, "mean_difference": -0.0443, "mean_absolute_difference_as_percent_of_the_mean_size": 3.2, "mean_absolute_difference_in_changes_between_members_as_percent_of_their_mean_size": 6.9}, "LDA against r²SCAN+rVV10": {"on_each_member's_sign": {"agree": 7, "disagree": 0}, "on_each_pair's_order": {"agree": 21, "disagree": 0}, "mean_difference": -0.11, "mean_absolute_difference_as_percent_of_the_mean_size": 6.6, "mean_absolute_difference_in_changes_between_members_as_percent_of_their_mean_size": 9.1}}}, {"quantity": "the monoclinic phase's static permittivity normal to the film, with its long axis (when stress-free) along the film's normal and its twofold axis in the film's plane", "methods_and_checks": ["DFT, for one domain at 0 K, from structures that the learned potential PET-MAD proposed. Each functional has its own relaxations. Against measurements, the static permittivity of stress-free cells in r²SCAN+rVV10 had errors of −31 to +145% (8 values) in HfO2 and its alloys and −11 to +27% (6 values) in ZrO2 and its alloys."], "members": [{"member": "-3%", "r²SCAN+rVV10": 14.4, "r²SCAN": 14.6, "PBEsol": 15.0, "LDA": 14.3}, {"member": "-2%", "r²SCAN+rVV10": 14.4, "r²SCAN": 14.7, "PBEsol": 15.0, "LDA": 14.4}, {"member": "-1%", "r²SCAN+rVV10": 14.5, "r²SCAN": 14.8, "PBEsol": 15.2, "LDA": 14.4}, {"member": "0%", "r²SCAN+rVV10": 14.7, "r²SCAN": 15.0, "PBEsol": 15.4, "LDA": 14.6}, {"member": "1%", "r²SCAN+rVV10": 14.9, "r²SCAN": 15.4, "PBEsol": 15.7, "LDA": 14.9}], "agreement": {"margin": 0.2, "all methods": {"on_each_member's_sign": {"agree": 5, "disagree": 0}, "on_each_pair's_order": {"agree": 4, "disagree": 0, "too_close_to_tell": 6}}, "r²SCAN against r²SCAN+rVV10": {"on_each_member's_sign": {"agree": 5, "disagree": 0}, "on_each_pair's_order": {"agree": 5, "disagree": 0, "too_close_to_tell": 5}, "mean_difference": 0.32, "mean_absolute_difference_as_percent_of_the_mean_size": 2.2, "mean_absolute_difference_in_changes_between_members_as_percent_of_their_mean_size": 46.2}, "PBEsol against r²SCAN+rVV10": {"on_each_member's_sign": {"agree": 5, "disagree": 0}, "on_each_pair's_order": {"agree": 5, "disagree": 0, "too_close_to_tell": 5}, "mean_difference": 0.68, "mean_absolute_difference_as_percent_of_the_mean_size": 4.7, "mean_absolute_difference_in_changes_between_members_as_percent_of_their_mean_size": 38.5}, "LDA against r²SCAN+rVV10": {"on_each_member's_sign": {"agree": 5, "disagree": 0}, "on_each_pair's_order": {"agree": 4, "disagree": 0, "too_close_to_tell": 6}, "mean_difference": -0.06, "mean_absolute_difference_as_percent_of_the_mean_size": 0.4, "mean_absolute_difference_in_changes_between_members_as_percent_of_their_mean_size": 23.1}}}, {"quantity": "the tetragonal phase's static permittivity normal to the film, with its fourfold axis in the film's plane", "methods_and_checks": ["DFT, for one domain at 0 K, from structures that the learned potential PET-MAD proposed. Each functional has its own relaxations. Against measurements, the static permittivity of stress-free cells in r²SCAN+rVV10 had errors of −31 to +145% (8 values) in HfO2 and its alloys and −11 to +27% (6 values) in ZrO2 and its alloys."], "members": [{"member": "-2%", "r²SCAN+rVV10": 60.6, "r²SCAN": 75.9, "PBEsol": 67.1, "LDA": 52.1}, {"member": "-1%", "r²SCAN+rVV10": 79.9, "r²SCAN": 113.5, "PBEsol": 91.2, "LDA": 63.7}, {"member": "0%", "note": "In every method the tetragonal cell has distorted with the cell's own period, and only 53% of the Hf and Zr that could have eight bonds keep them. That can halve its permittivity.", "r²SCAN+rVV10": 32.7, "r²SCAN": 33.0, "PBEsol": 33.5, "LDA": 32.3}], "agreement": {"margin": 0.6, "all methods": {"on_each_member's_sign": {"agree": 3, "disagree": 0}, "on_each_pair's_order": {"agree": 3, "disagree": 0}}, "r²SCAN against r²SCAN+rVV10": {"on_each_member's_sign": {"agree": 3, "disagree": 0}, "on_each_pair's_order": {"agree": 3, "disagree": 0}, "mean_difference": 16.4, "mean_absolute_difference_as_percent_of_the_mean_size": 28.4, "mean_absolute_difference_in_changes_between_members_as_percent_of_their_mean_size": 70.6}, "PBEsol against r²SCAN+rVV10": {"on_each_member's_sign": {"agree": 3, "disagree": 0}, "on_each_pair's_order": {"agree": 3, "disagree": 0}, "mean_difference": 6.2, "mean_absolute_difference_as_percent_of_the_mean_size": 10.7, "mean_absolute_difference_in_changes_between_members_as_percent_of_their_mean_size": 22.2}, "LDA against r²SCAN+rVV10": {"on_each_member's_sign": {"agree": 3, "disagree": 0}, "on_each_pair's_order": {"agree": 3, "disagree": 0}, "mean_difference": -8.37, "mean_absolute_difference_as_percent_of_the_mean_size": 14.5, "mean_absolute_difference_in_changes_between_members_as_percent_of_their_mean_size": 33.5}}}, {"quantity": "the monoclinic phase's static permittivity normal to the film, with its long axis (when stress-free) in the film's plane and its twofold axis in the film's plane", "methods_and_checks": ["DFT, for one domain at 0 K, from structures that the learned potential PET-MAD proposed. Each functional has its own relaxations. Against measurements, the static permittivity of stress-free cells in r²SCAN+rVV10 had errors of −31 to +145% (8 values) in HfO2 and its alloys and −11 to +27% (6 values) in ZrO2 and its alloys."], "members": [{"member": "2%", "r²SCAN+rVV10": 19.1, "r²SCAN": 19.6, "PBEsol": 20.3, "LDA": 19.4}, {"member": "3%", "r²SCAN+rVV10": 19.1, "r²SCAN": 19.5, "PBEsol": 20.2, "LDA": 19.4}], "agreement": {"margin": 0.2, "all methods": {"on_each_member's_sign": {"agree": 2, "disagree": 0}, "on_each_pair's_order": {"agree": 0, "disagree": 0, "too_close_to_tell": 1}}, "r²SCAN against r²SCAN+rVV10": {"on_each_member's_sign": {"agree": 2, "disagree": 0}, "on_each_pair's_order": {"agree": 0, "disagree": 0, "too_close_to_tell": 1}, "mean_difference": 0.45, "mean_absolute_difference_as_percent_of_the_mean_size": 2.4, "mean_absolute_difference_in_changes_between_members_as_percent_of_their_mean_size": null}, "PBEsol against r²SCAN+rVV10": {"on_each_member's_sign": {"agree": 2, "disagree": 0}, "on_each_pair's_order": {"agree": 0, "disagree": 0, "too_close_to_tell": 1}, "mean_difference": 1.15, "mean_absolute_difference_as_percent_of_the_mean_size": 6.0, "mean_absolute_difference_in_changes_between_members_as_percent_of_their_mean_size": null}, "LDA against r²SCAN+rVV10": {"on_each_member's_sign": {"agree": 2, "disagree": 0}, "on_each_pair's_order": {"agree": 0, "disagree": 0, "too_close_to_tell": 1}, "mean_difference": 0.3, "mean_absolute_difference_as_percent_of_the_mean_size": 1.6, "mean_absolute_difference_in_changes_between_members_as_percent_of_their_mean_size": null}}}]}